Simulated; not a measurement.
{"formula": "Rb5TlCl6", "space_group": "C2/m", "property": "refractive index and optical absorption", "method": {"name": "r²SCAN with spin–orbit coupling, by independent particles, with the shift that would give HSE06's gap without the coupling, and without excitons, local fields or phonons", "program": "dft", "known_error": "In our tests it missed 15 measured gaps of compounds of Tl, Pb or Bi by 0.4 eV on average, mostly too low, and eight refractive indices were 4% too high."}, "notes": ["Each transition is smeared by 0.1 eV, which limits how well an onset is placed.", "In our tests on five halides of Tl or Pb, HSE06's gap with the coupling was 0.4 to 1.0 eV narrower than the measured one.", "The remaining notes are on the crystal's structure and ground state.", "Without spin–orbit coupling, the gap in r²SCAN+rVV10 of a halide of Tl or Pb is typically about 10% too narrow.", "With spin–orbit coupling a gap in r²SCAN+rVV10 is usually too narrow, so it needn't be nearer the real one than the gap without."], "values": {"refractive_index_at_long_wavelengths": 1.64, "electronic_permittivity": 2.68, "refractive_index_at_589_nm": 1.66, "birefringence_at_long_wavelengths": 0.0, "birefringence_at_589_nm": 0.001, "abbe_number": 32, "onset_of_direct_absorption_at_1_per_μm_eV": 5.14, "onset_above_band_gap_eV": 0.0, "onset_of_direct_absorption_at_10_per_μm_eV": 5.14, "direct_absorption_at_589_nm_per_μm": 0, "efficiency_of_an_ideal_solar_cell_0.5_μm_thick_by_direct_absorption_percent": 0.0}, "structure": {"cell": {"a": 7.978, "b": 13.817, "c": 7.976, "beta": 109.47}, "sites": [["Rb", "2a", 0, 0, 0], ["Rb", "4g", 0, 0.3337, 0], ["Rb", "4h", 0, 0.1668, 0.5], ["Tl", "2d", 0, 0.5, 0.5], ["Cl", "4i", 0.2524, 0, 0.7477], ["Cl", "8j", 0.248, 0.3349, 0.7486]], "relaxed_in": "r²SCAN+rVV10", "starting_structure": "a calculated one from the Alexandria database"}, "ground_state": {"method": "r²SCAN+rVV10", "program": "dft", "energy_above_hull_meV_per_atom": 10, "magnetic_order": "none"}, "notes_on_the_results": {"notes": ["Every transition is moved up by 0.55 eV, which without the coupling would make the least direct gap 5.56 eV, as in HSE06. The coupling narrows r²SCAN's least direct gap by 0.43 eV, to 4.58 eV, which the shift makes 5.14 eV. It narrows r²SCAN's band gap by 0.43 eV, and the same change turns the 5.56 eV in HSE06 into 5.14 eV.", "Up to 12 eV, the mean ε₂, smoothed by 0.1 eV, has 5 peaks, of which the lowest in energy and the most prominent are 1.9 at 5.3 eV, 3.8 at 6.2 eV, 2.8 at 7.3 eV and 2.6 at 9.0 eV.", "Without the coupling, by the same functional and shift, absorption would reach 1 per μm at 5.56 eV, which is at its band gap of 5.56 eV; the index at 589 nm would be 1.66; the Abbe number would be 35.0; a film's efficiency would be 0.0%."]}, "run_times": {"this_property": ["r²SCAN single point, 2 runs (12 atoms): 10 s (3×3×3 k-mesh) and 24 s (96 k-points) on 4 vCPUs (Intel Xeon).", "r²SCAN single point with band energies, 2 runs (12 atoms, 3×3×3 k-mesh): 6 s (bands at 41 k-points) and 13 s (bands at 81 k-points) on 16 vCPUs (Intel Xeon).", "HSE06 single point with band energies (12 atoms, 18 k-points, bands at 6 k-points): 49 s on 16 vCPUs (Intel Xeon).", "r²SCAN+SOC single point with band energies (12 atoms, 3×3×3 k-mesh, with a search for the band edges over many further k-points): 34 s on 16 vCPUs (Intel Xeon).", "r²SCAN+SOC single point with independent-particle optics (12 atoms, 100 k-points, 800-point k-mesh for the optics, 242 bands): 12 min on 16 vCPUs (Intel Xeon).", "r²SCAN single point with independent-particle optics (12 atoms, 100 k-points, 800-point k-mesh for the optics, 121 bands): 77 s on 16 vCPUs (Intel Xeon).", "r²SCAN single point with independent-particle optics (12 atoms, 36 k-points, 121 bands, k·p interpolation between the k-points): 85 s on 4 vCPUs (Intel Xeon).", "Together these used 4.2 vCPU-hours."]}}